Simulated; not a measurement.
{"formula": "BaPb3Ti4O12", "space_group": "Pmm2", "property": "relaxed structure and formation energy", "method": {"name": "r²SCAN", "program": "dft", "known_error": "On oxides and halides in our tests, it missed measured formation enthalpies by 0.07 eV per atom and volumes by 1% on average. Its competing phases and elements may have used any of our builds. Put on one zero, their energies agreed within 0.13 meV per atom in nine of ten, but about one magnetic run in fifty ended in another state."}, "notes": ["A learned potential took the relaxation's first steps, and DFT finished it. No distortion of lower symmetry was looked for, except any that an order of spins or orbitals brings, so the crystal may be unstable against one.", "The values with spin–orbit coupling rest on a further run, with no atom moved. All the others leave it out. In our tests on four compounds of Pb, formation energies lay 0.12 eV per atom below measured enthalpies on average without the coupling, and 0.03 below with it.", "The hull is built from a list of measured and predicted phases of these elements, in the same method. Most of those were relaxed by a learned potential and then loosely by DFT, which in a few left the potential's cell as it was.", "In our tests the cohesive energies of 22 transition metals missed by 0.4 eV per atom on average, and a compound carries its elements' errors in proportion.", "Without spin–orbit coupling, which lowers free atoms of Tl, Pb, Bi and Po, the cohesive energy is too high.", "A label such as Pb1 counts that element's sites, in the structure's order.", "The formation energy is relative to bcc Ba, fcc Pb, ω-Ti (lower in r²SCAN than its usual form) and O₂ molecules.", "Our list of phases has no other structure of this formula, so none was compared.", "The gap in r²SCAN is typically 20 to 30% too narrow, by our tests."], "caution": "Some of these results are doubtful; see the notes after them.", "values": {"formation_energy_eV_per_atom": -2.757, "energy_above_hull_meV_per_atom": 4, "cohesive_energy_eV_per_atom": 5.92, "band_gap_eV": 2.23, "density_g_per_cm3": 7.26, "volume_Å3_per_atom": 13.06, "magnetic_order": "none", "formation_energy_with_spin_orbit_eV_per_atom": -2.708, "band_gap_with_spin_orbit_eV": 2.21, "dimensions_of_bonding": 3, "is_polar": true, "nearest_neighbours_Å": {"Ti–O": 1.75, "Pb–O": 2.48, "Ba–O": 2.76}, "neighbours": {"Ba": "12 O at 2.76 to 3.11 Å [BaO₁₂ cuboctahedron]", "Pb1": "8 O (2 at 2.48, 2 at 2.49 and 4 at 2.81 Å) [4 more O at 3.36 to 3.38 Å]", "Pb2": "8 O at 2.48 to 2.83 Å [4 more O at 3.33 to 3.39 Å]", "Ti1": "6 O (5 at 1.77 to 1.99 and 1 at 2.55 Å)", "Ti2": "5 O (1 at 1.75 and 4 at 1.97 to 1.99 Å) [TiO₅ square pyramid; 1 more O at 2.57 Å]", "O1": "2 Ti at 1.98 Å (166° apart) and 4 Ba (2 at 2.80 and 2 at 3.02 Å)", "O2, O4 and O6": "2 Ti at 1.97 to 1.99 Å (156 to 157° apart) and 2 Pb at 2.48 to 2.49 Å", "O3": "2 Ti at 1.97 Å (161° apart), 1 Pb at 2.52 Å and 2 Ba at 2.76 and 3.11 Å", "O5": "2 Ti at 1.77 and 2.55 Å, 2 Ba at 2.78 Å and 2 Pb at 2.83 Å", "O7": "1 Ti at 1.75 Å and 4 Pb (2 at 2.80 and 2 at 2.81 Å)"}, "shortest_distances_of_other_pairs_Å": {"Pb–Ti": 3.36, "Ba–Ti": 3.45, "Pb–Pb": 3.86, "Ti–Ti": 3.87, "Ba–Ba": 3.89, "Ba–Pb": 3.93}, "lowest_mixture_of_other_formulas": [{"formula": "PbTiO3", "space_group": "P4mm", "share_of_atoms": 0.75, "formation_energy_eV_per_atom": -2.544, "structure_is_from": "the Materials Project"}, {"formula": "BaTiO3", "space_group": "R3m", "share_of_atoms": 0.25, "formation_energy_eV_per_atom": -3.408, "structure_is_from": "the Materials Project"}], "energy_above_that_mixture_meV_per_atom": 4}, "structure": {"cell": {"a": 3.892, "b": 15.553, "c": 4.315}, "sites": [["Ba", "1a", 0, 0, 0.0031], ["Pb", "1b", 0, 0.5, 0.0737], ["Pb", "2g", 0, 0.252, 0.0759], ["Ti", "2h", 0.5, 0.1264, 0.5241], ["Ti", "2h", 0.5, 0.3756, 0.5282], ["O", "1c", 0.5, 0, 0.4686], ["O", "1d", 0.5, 0.5, 0.4341], ["O", "2g", 0, 0.1274, 0.4477], ["O", "2g", 0, 0.3759, 0.4362], ["O", "2h", 0.5, 0.126, 0.9339], ["O", "2h", 0.5, 0.2516, 0.433], ["O", "2h", 0.5, 0.3756, 0.9336]], "relaxed_in": "r²SCAN", "before_relaxation": {"source": "a guess, made by putting other elements into another crystal's structure, and relaxing or resizing it with learned potentials", "space_group": "Pmm2", "cell": {"a": 3.904, "b": 15.573, "c": 4.269}, "sites": [["Ba", "1a", 0, 0, 0], ["Pb", "1b", 0, 0.5, 0.0729], ["Pb", "2g", 0, 0.2513, 0.0731], ["Ti", "2h", 0.5, 0.1264, 0.5228], ["Ti", "2h", 0.5, 0.3754, 0.5273], ["O", "1c", 0.5, 0, 0.4677], ["O", "1d", 0.5, 0.5, 0.4347], ["O", "2g", 0, 0.1272, 0.4492], ["O", "2g", 0, 0.3757, 0.4375], ["O", "2h", 0.5, 0.126, 0.9371], ["O", "2h", 0.5, 0.2514, 0.433], ["O", "2h", 0.5, 0.3754, 0.9373]]}}, "notes_on_the_results": {"notes": ["Through its 12 O, Ba shares faces with 4 Ba, 2 Pb and 8 Ti, and corners with 4 Ba and 6 Pb. Through its 8 O, Pb1 shares faces with 4 Pb, edges with 4 Ti, and corners with 4 Pb and 4 Ti. Through its 8 O, Pb2 shares faces with 1 Ba, 3 Pb and 2 Ti, edges with 2 Ti, and corners with 3 Ba, 2 Pb and 4 Ti. Through its 6 O, Ti1 shares faces with 4 Ba and 2 Pb, and corners with 2 Pb and 6 Ti (Ti–O–Ti 157 to 180°). Through its 5 O, Ti2 shares edges with 4 Pb, and corners with 4 Pb and 4 Ti (Ti–O–Ti 156 to 157°).", "The relaxed crystal is itself among the listed phases, one built by analogy with a form of BaSr₃Ti₄O₁₂.", "No moments survive from a start with parallel spins.", "Whether the band gap is direct is left open, since the calculated cell is nearly 4 copies of a smaller one, whose bands it folds together."]}, "run_times": {"relaxation_and_ground_state": ["The learned potential PET-MAD, first guess at the structure, which DFT may not use (20 atoms): 11 s on 4 vCPUs (Intel Xeon).", "r²SCAN single point, 3 runs (20 atoms): from 15 s (24 k-points) to 49 s (160 k-points) on 4 vCPUs (Intel Xeon), summing to 1.7 min.", "r²SCAN relaxation (20 atoms, 32 k-points, 9 steps): 45 s on 4 vCPUs (Intel Xeon).", "r²SCAN single point with band energies (20 atoms, 32 k-points, bands at 69 k-points): 11 s on 16 vCPUs (Intel Xeon).", "r²SCAN single point with band energies, 2 runs (20 atoms, 32 k-points): 19 s (bands at 7 k-points) and 22 s (bands at 8 k-points) on 4 vCPUs (Intel Xeon).", "r²SCAN+SOC single point with band energies (20 atoms, 24 k-points, bands at 13 k-points): 19 s on 16 vCPUs (Intel Xeon).", "Together these used 21 vCPU-minutes."]}}